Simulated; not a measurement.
{"formula": "Sc3BrCl7", "space_group": "Cm", "property": "band gap", "method": {"name": "HSE06, without phonons or spin–orbit coupling", "program": "dft", "known_error": "In our tests HSE06 and r²SCAN disagreed on which magnets are half-metals, as on Co₂MnSi and Co₂FeSi, and we have no test of one spin's gap against measurement."}, "notes": ["HSE06 exaggerates a metal's splitting of the spins, and can make a half-metal of one that really has no such gap, or no moments.", "The calculation keeps the crystal's symmetry, so it could miss a gap that needs orbitals or charges to order, or atoms to pair.", "The remaining notes are on the crystal's structure and ground state.", "Without a U, r²SCAN+rVV10 can turn an insulating oxide or halide with moments into a metal.", "r²SCAN+rVV10 can give a metal moments that are too large, or that the real one lacks, and can choose the wrong order."], "caution": "The crystal's structure or ground state is in some doubt; see the notes after the results.", "values": {"band_gap_eV": 0.0, "gap_of_one_spin_eV": 4.8, "sizes_of_the_largest_moments_within_atomic_spheres_μB": {"Sc": 0.22}}, "structure": {"cell": {"a": 12.696, "b": 7.35, "c": 8.586, "beta": 136.11}, "sites": [["Sc", "2a", 0, 0, 0], ["Sc", "4b", 0.2494, 0.2488, 1.0023], ["Br", "2a", 0.6957, 0, 0.7205], ["Cl", "2a", 0.2141, 0, 0.7712], ["Cl", "2a", 0.2884, 0, 0.2531], ["Cl", "2a", 0.7858, 0, 0.2329], ["Cl", "4b", 0.0261, 0.2394, 0.2323], ["Cl", "4b", 0.4722, 0.2594, 0.7678]], "relaxed_in": "r²SCAN+rVV10", "starting_structure": "a calculated one from the Alexandria database"}, "ground_state": {"method": "r²SCAN+rVV10", "program": "dft", "energy_above_hull_meV_per_atom": 21, "band_gap_eV": 0.0, "magnetic_order": "ferromagnetic", "kind_of_order_is_decided_in_this_method": false}, "notes_on_the_results": {"notes": ["It is a half-metal in HSE06: the minority spin has a gap of 4.80 eV, with the Fermi level about 4.4 eV above the gap's lower edge.", "In r²SCAN+rVV10 it is a half-metal too.", "The remaining notes are on the crystal's structure and ground state.", "The magnetic order is undecided, since the lowest states are too close to rank with confidence.", "The ground state's Fermi level lies about 0.2 eV above a gap of about 3.5 eV, with 1 electron between them for every 11 atoms."]}, "run_times": {"this_property": ["HSE06 single point with band energies (11 atoms, 60 k-points, bands at 9 k-points, spin-polarised): 84 s on 16 vCPUs (Intel Xeon)."]}}